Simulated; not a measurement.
{"formula": "Cs2RhO3", "space_group": "Cmcm", "property": "a calculation that gave no result", "of": {"calculation": "magnetocrystalline anisotropy", "settings": {"functional": "r2SCAN", "self-consistent": false}}, "method": {"name": "magnetocrystalline anisotropy, for the crystal as relaxed in r²SCAN+rVV10", "program": "dft"}, "notes": ["The remaining notes are on the crystal's structure and ground state.", "Without a U, the gap in r²SCAN+rVV10 of a compound with moments on an open d shell can be several times too narrow.", "r²SCAN+rVV10 can choose the wrong magnetic order, or give one to a crystal that really has none."], "caution": "The crystal's structure or ground state is in some doubt; see the notes after the results.", "structure": {"cell": {"a": 6.651, "b": 11.852, "c": 8.138}, "sites": [["Cs", "4a", 0, 0, 0], ["Cs", "4c", 0, 0.3266, 0.25], ["Rh", "4c", 0, 0.6674, 0.25], ["O", "4c", 0, 0.8198, 0.25], ["O", "8g", 0.2402, 0.6052, 0.25]], "relaxed_in": "r²SCAN+rVV10", "starting_structure": "a calculated one from the Alexandria database"}, "ground_state": {"method": "r²SCAN+rVV10", "program": "dft", "energy_above_hull_meV_per_atom": 120, "magnetic_order": "antiferromagnetic", "kind_of_order_is_decided_in_this_method": false}, "notes_on_the_results": {"notes": ["The anisotropy is not settled, since the spins' response to spin–orbit coupling could not be solved in second variation. Self-consistent runs, which don't need that response, weren't made.", "The remaining notes are on the crystal's structure and ground state.", "The crystal's relaxation began in space group P6_3/mmc with 12 atoms in the primitive cell, and didn't keep that symmetry.", "Learned potentials relaxed some other structures of this formula and put them higher, and DFT didn't calculate them, so one may still be lower.", "Against the structure on which the magnetic orders were first compared, the lowest one's relaxation strains the crystal by up to 2.0% and shifts atoms by up to 0.19 Å.", "The ground state leaves out spin–orbit coupling, which is strong on Rh, and can change or remove the moments, and with them the order and any gap."]}, "run_times": {"this_calculation": ["r²SCAN single point with force-theorem magnetic anisotropy, stopped by an error (24 atoms, 24 k-points, spin-polarised): 3.5 min on 16 vCPUs (Intel Xeon).", "r²SCAN single point (24 atoms, 24 k-points, spin-polarised): 2.1 min on 4 vCPUs (Intel Xeon).", "pymatgen, Ewald sums of magnetic dipoles: 1 s on 4 vCPUs (AMD EPYC).", "Together these used 64 vCPU-minutes."]}}